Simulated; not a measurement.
{"formula": "Fe4CuAl5", "space_group": "P4/mmm", "property": "electric field gradients and quadrupole couplings", "method": {"name": "r²SCAN", "program": "dft", "known_error": "In our tests on 74 crystals, none a known magnet or with a U, 83 quadrupole couplings lay typically 10% from the measured ones, but small ones can be far off, and in four salts with nearly degenerate d orbitals Fe's Mössbauer splittings were mostly 1.6 to 3 times too large."}, "notes": ["The gradients are for atoms at rest. Vzz is the tensor's principal value of largest size. A coupling is the size of eQVzz/h, for the isotope's tabulated quadrupole moment Q (Stone, IAEA, INDC(NDS)-0833, 2021). A site's number counts its element's sites in the structure's order.", "The gradients are those of the magnetic state, whose order, uneven filling of the orbitals or slight distortion can give a site a gradient or an asymmetry that the structure's symmetry forbids. Where it makes a site's atoms differ, the largest is given. An NQR line leaves out the hyperfine field of that order, which would split it.", "The remaining notes are on the crystal's structure and ground state.", "r²SCAN puts the magnetic metals Cr, Fe and Co too low in energy beside many of their compounds, so one that has been made can seem unstable, most of all where that element is among its competing phases.", "r²SCAN can give a metal moments that are too large, or that the real one lacks, and can choose the wrong order."], "caution": "Some of these results are doubtful; see the notes after them.", "structure": {"cell": {"a": 2.973, "c": 14.007}, "sites": [["Fe", "2g", 0, 0, 0.2032], ["Fe", "2g", 0, 0, 0.4052], ["Cu", "1a", 0, 0, 0], ["Al", "1d", 0.5, 0.5, 0.5], ["Al", "2h", 0.5, 0.5, 0.1071], ["Al", "2h", 0.5, 0.5, 0.3007]], "relaxed_in": "r²SCAN", "starting_structure": "a calculated one from the Alexandria database"}, "values": {"sites": {"Fe1": {"Vzz_1e21_V_per_m2": 1.2, "asymmetry": 0.0}, "Fe2": {"Vzz_1e21_V_per_m2": 0.71, "asymmetry": 0.0}, "Cu": {"Vzz_1e21_V_per_m2": -2.91, "asymmetry": 0.0, "Vzz_axis": "along c (towards a neighbouring Fe)", "isotope": "63Cu", "quadrupole_coupling_size_MHz": 15.5, "highest_NQR_line_MHz": 7.75}, "Al1": {"Vzz_1e21_V_per_m2": 0.64, "asymmetry": 0.0, "isotope": "27Al", "quadrupole_coupling_size_MHz": 2.29, "highest_NQR_line_MHz": 0.686}, "Al2": {"Vzz_1e21_V_per_m2": 0.07, "asymmetry": 0.0, "isotope": "27Al", "quadrupole_coupling_size_MHz": 0.236, "highest_NQR_line_MHz": 0.071}, "Al3": {"Vzz_1e21_V_per_m2": -0.03}}}, "ground_state": {"method": "r²SCAN", "program": "dft", "energy_above_hull_meV_per_atom": 40, "magnetic_order": "antiferromagnetic"}, "notes_on_the_results": {"notes": ["By Löwdin's projections, Cu's d orbitals hold 9.71 electrons, and dxy + dx²−y² − (dxz + dyz)/2 − dz² is +0.01, with z along the axis of Vzz. These counts move charge from anions to cations, so they compare only between sites with like neighbours, and to about 0.03 electron. A positive imbalance makes Vzz more positive, but uneven p orbitals, which aren't counted, often outweigh it.", "At Fe1, Fe2, Al1, Al2 and Al3, a coarser mesh of k-points may change the gradient by up to a quarter, or by 0.04 × 10²¹ V/m² where it is small.", "At Al3 the asymmetry comes out as 0.00, and 27Al's coupling and highest NQR line as 0.116 and 0.035 MHz. Only Vzz is given as a value, and it shows only that the gradient is near zero, since in a metal so small a one may be mostly the k-mesh's noise.", "The remaining notes are on the crystal's structure and ground state.", "Another structure of this formula, one from Alexandria in space group P4/mmm too, with much the same sites but 4% larger in volume, lies 19 meV per atom below the crystal."]}, "run_times": {"this_property": ["r²SCAN single point with electric field gradients, 2 runs (20 atoms, spin-polarised): 33 s (392 k-points) and 39 s (726 k-points) on 16 vCPUs (AMD EPYC).", "r²SCAN single point (20 atoms, 392 k-points, spin-polarised): 33 s on 16 vCPUs (AMD EPYC).", "Together these used 28 vCPU-minutes."]}}